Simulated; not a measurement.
{"formula": "Co2TiSi", "space_group": "Fm-3m", "property": "relaxed structure and ground state", "method": {"name": "BLYP", "program": "dft", "in_general": "The crystal is relaxed with density functional theory in a plane-wave PAW code, using BLYP, a GGA functional, with spin. DFT starts from a learned potential's guess (PET-MAD or PET-OMat) where that lies near the starting structure, and from the starting structure too where the guess goes far. A few collinear magnetic orders are tried wherever a moment survives, and the relaxation keeps the starting symmetry unless such an order lowers it. All this is at 0 K, for perfectly ordered crystals, without zero-point energy, spin–orbit coupling, a Hubbard U or long-range dispersion forces."}, "values": {"volume_Å3_per_atom": 12.35, "density_g_per_cm3": 6.51, "formation_energy_eV_per_atom": -0.516, "band_gap_eV": 0.0, "magnetic_order": "ferromagnetic", "net_spin_moment_μB_per_formula_unit": 2.0, "largest_atomic_spin_moment_μB": 1.02}, "structure": {"cell": {"a": 5.825}, "sites": [["Co", "8c", 0.25, 0.25, 0.25], ["Ti", "4a", 0, 0, 0], ["Si", "4b", 0.5, 0.5, 0.5]], "relaxed_in": "BLYP", "starting_structure": "a calculated one from the Materials Project", "before_relaxation": {"space_group": "Fm-3m", "cell": {"a": 5.716}, "sites": [["Co", "8c", 0.25, 0.25, 0.25], ["Ti", "4a", 0, 0, 0], ["Si", "4b", 0.5, 0.5, 0.5]]}}, "notes_on_the_results": {"notes": ["Relaxed Co₂TiSi: space group Fm-3m, 4 atoms in the primitive cell, 12.35 Å³ per atom, 6.51 g/cm³", "Neighbours: Co has 4 Ti at 2.52 Å, 4 Si at 2.52 Å and 6 Co at 2.91 Å. Ti has 8 Co at 2.52 Å and 6 Si at 2.91 Å. Si has 8 Co at 2.52 Å and 6 Ti at 2.91 Å.", "Formation energy: −0.516 eV per atom, from ferromagnetic hcp Co (space group P6_3/mmc), hcp Ti (space group P6_3/mmc) and Si (space group Fd-3m).", "Magnetism: ferromagnetic, with a net moment of 2.00 μB per formula unit (μ₀M = 0.472 T). The moments within atomic spheres, whose radii are about 0.4 of each atom's shortest bond and so grow with it, are Co 1.02 μB.", "This is the lowest state found from eight collinear starts. On the structure relaxed from parallel spins, rougher runs with fewer k-points give the states these energies in meV per Co, by the share of Co–Co pairs that are opposed: parallel, 0; 1/6 at 2.91 Å, +42; half at 2.91 Å (0.7 μB on Co), +65; 1/3 at 2.91 Å (0.8 μB on Co), +76. One opposed order ends in a cell of another shape, which differs from this one by a strain of up to 9%, and lies 56 meV per Co above this state. That isn't a coupling of the spins, so the list's differences are counted instead. An order that turns over less often, as with two layers up and two down, or unevenly, as with one spin in four, lies closer to parallel spins, at +42 meV per Co in the rougher runs, but isn't counted as the best other state. At least one more order whose period is longer than the shortest in its direction lies closer too, and isn't counted either. The list leaves out further states, from +85 up.", "Band gap (BLYP): none, so it is a metal. Its electrons could fill whole bands, but these overlap the next by at least 0.83 eV. The density of states at the Fermi level, averaged over about 0.1 eV, is 0.26 per eV per atom. Its spin polarisation is 99%, in favour of the majority spin. It is a half-metal: the minority spin has a gap of 0.72 eV, with the Fermi level 0.53 eV above the gap's lower edge."]}, "run_times": {"this_calculation": ["BLYP single point, 9 runs: from 3 s (4 atoms, 9×9×9 k-mesh, light settings) to 21 s (16 atoms, 216 k-points, spin-polarised, light settings) on 4 vCPUs, summing to 75 s.", "BLYP relaxation, 4 runs (spin-polarised): from 9 s (4 atoms, 9×9×9 k-mesh, 6 steps) to 30 s (8 atoms, 392 k-points, 8 steps) on 4 vCPUs, summing to 77 s.", "BLYP single point, 3 runs (spin-polarised, light settings): from 4 s (8 atoms, 432 k-points) to 18 s (4 atoms, 9×9×9 k-mesh) on 4 vCPUs, summing to 27 s.", "BLYP single point with band energies, 2 runs (4 atoms, 16×16×16 k-mesh, spin-polarised): 6 s (bands at 5 k-points) and 7 s (bands at 145 k-points) on 4 vCPUs (Intel Xeon).", "Together these used 13 vCPU-minutes."]}}